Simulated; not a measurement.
{"formula": "Cu7Ag", "space_group": "P-1", "property": "orbital make-up of the electronic states", "method": {"name": "r²SCAN, with Löwdin's projections of the states", "program": "our DFT code", "known_error": "In our tests on 61 crystals, our DFT code and VASP agreed within 0.05 eV on a centre and 1 point on a share nine times in ten, but another choice of orbitals often changes a share by 10 to 60% of itself, and typically moves a centre by 0.1 eV, or by 0.3 for an early metal's d and 0.7 for a metal's p."}, "notes": ["Our DFT code projects the states on free atoms' orbitals, made orthogonal by Löwdin's method, and our own script averages over energy, so counts and shares are approximate.", "A shell's centre is the mean energy of the middle 80% of its filled states, over all its element's atoms, and its marks are the means around their 10% and 90% points. Its count includes its share of the bonds, so a formally empty shell has one too.", "Energies are from the Fermi level, and states are counted down to −12 eV. A shell may have gaps between its marks, so its centre is a mean and needn't be a level. Weight in a distant band can pull a mark far out, and the centre too.", "Densities of states are of both spins, and are converged to about 5%, except beside narrow peaks and in dips. Those at the Fermi level are averaged over about 0.1 eV, so beside a steep edge they take in its tail."], "caution": "Some of these results are doubtful; see the notes after them.", "values": {"filled_shells": {"Cu 3d": {"electrons_per_atom": 9.8, "centre_eV": -2.91, "lower_mark_eV": -4.4, "upper_mark_eV": -1.8}, "Ag 4d": {"electrons_per_atom": 9.8, "centre_eV": -5.52, "lower_mark_eV": -6.4, "upper_mark_eV": -2.9}}, "states_at_the_fermi_level_per_eV_per_atom": 0.28, "mean_states_per_eV_per_atom_in_ranges_from_the_fermi_level": {"−1.5 to 0 eV": 0.32, "−0.3 to 0 eV": 0.27, "0 to 0.3 eV": 0.28, "0 to 1.5 eV": 0.26}, "shares_at_the_fermi_level_percent": {"Cu 3d": 29, "Ag 4d": 2, "the rest": 68}, "states_at_the_fermi_level_per_eV_per_atom_of_its_element": {"Cu 3d": 0.094, "Ag 4d": 0.053}}, "structure": {"cell": {"a": 4.461, "b": 4.467, "c": 5.201, "alpha": 90.28, "beta": 106.65, "gamma": 99.87}, "sites": [["Cu", "1a", 0, 0, 0], ["Cu", "2i", -0.0003, 0.4983, 0.7599], ["Cu", "2i", 0.4892, 0.7496, 0.1175], ["Cu", "2i", 0.4976, 0.7355, 0.6314], ["Ag", "1b", 0, 0, 0.5]], "relaxed_in": "r²SCAN", "starting_structure": "a calculated one from the Open Quantum Materials Database"}, "ground_state": {"method": "r²SCAN", "program": "our DFT code", "energy_above_hull_meV_per_atom": 61, "magnetic_order": "none"}, "notes_on_the_results": {"notes": ["Within 1.5 eV of the Fermi level the density of states, per eV and atom and averaged over about 0.1 eV, is highest (0.47) at the lower end of that range. Within 1.5 eV of the Fermi level it is lowest (0.25) at +1.05 eV.", "The rest of the states lies in shells that aren't named, such as most elements' outer s, or in no orbital, as between the atoms. At the Fermi level it is so large that the named shells are a poor description. Most metals' empty p shells aren't projected on, so their neighbours' counts and shares take in part of that weight.", "The remaining notes are on the crystal's structure and ground state.", "Another structure of this formula, one from OQMD in space group Pmmm, lies 10 meV per atom below the crystal."]}, "run_times": {"this_property": ["Our DFT code, r²SCAN single point with density of states (8 atoms, 504 k-points, 3,120-point k-mesh for the density of states): 50 s on 16 vCPUs (AMD EPYC)."]}}